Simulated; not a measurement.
{"material": "amorphous Sn₈₀Zn₂₀ oxide", "family": "amorphous oxide semiconductors", "design": {"base": "Sn", "second": "Zn", "second_percent": 20, "third": null, "third_percent": 0, "fourth": null, "fourth_percent": 0}, "nominal_atomic_percent": {"O": 64.29, "Sn": 28.57, "Zn": 7.14}, "method": "One cell of this glass, which learned potentials quenched from the melt and DFT then relaxed. One cell's values scatter about the glass's. Springs kept the hot anions from pairing. So fast a quench leaves more disorder than a real glass has, and the composition may really crystallise or unmix. VASP then calculated the cells in r²SCAN+rVV10 at one k-point, without spin. A cell counts as relaxed if no force is over 0.15 eV/Å. A learned potential proposes how the ions follow a strain or a field, and directions in which it slides are pinned. That can leave one cell's modulus a fifth too high. The moduli are Voigt's averages, an upper bound. Neighbours are counted within 1.32 times the cation's usual distance to its three nearest anions, and their means are over the cations. The mean bond length averages each kind of bond's median. The formation energy is from the elements' crystals and molecules, whose runs had their own cutoff and k-meshes, with no correction. The electrons' responses are plain r²SCAN's. ε∞ is from our DFT code, by perturbation theory on a 3×3×3 mesh, with the cells as VASP had relaxed them. The ions' part of κ is VASP's, with Born charges from a finite field at one k-point. The spectrum is VASP's, of independent electrons on a 3×3×3 mesh, with the empty bands raised by HSE06's shift. Tauc's line is fitted where α is 30,000 to 200,000 per cm, and no gap is given where it ends well below the cells' lowest transitions. The index is at 633 nm, from our DFT code's ε∞, with that spectrum's dispersion.", "check_against_measurements": {"summary": "Against measurements on dense films and bulk glasses of oxides and oxynitrides, this method's mean error, and its root-mean-square error in a change, were: density 1% low and 5% (45 cases); Young's modulus 18% low and 21% (29 cases); index 1% high and 3% (34 cases); dielectric constant κ 3% low and 37% (76 cases); Tauc gap 13% low and 23% (31 cases, and 1 with no value). Over amorphous materials of all sorts, they were 1% high and 2% for 50 bond lengths, and 1% high and 13% for 53 coordination numbers. No formation energy or thermal conductivity was compared. Those cases had ε∞ from VASP's finite field at one k-point, so the index and κ with our DFT code's ε∞ haven't been compared with measurements.", "properties": {"density": {"bar": "met", "least_change_taken_as_resolved": "12%"}, "Young's modulus": {"bar": "missed, with an error in a change of 21% (23% among films), against a bar of 11% and 64% for predicting no change", "least_change_taken_as_resolved": "26%"}, "refractive index": {"bar": "missed, with an error in a change of 4.1% among films, against a bar of 3.5% and 19% for predicting no change", "least_change_taken_as_resolved": "7%"}, "dielectric constant κ": {"bar": "missed, with an error in a change of 37% (45% among films), against a bar of 15% and 90% for predicting no change", "least_change_taken_as_resolved": "57%"}, "mean bond length": {"bar": "missed, with an error in a change of 2.7% among films, against a bar of 2% and 22% for predicting no change", "least_change_taken_as_resolved": "4%"}, "mean coordination number": {"bar": "missed, with an error in a change of 13% (15% among films), against a bar of 10% and 69% for predicting no change", "least_change_taken_as_resolved": "17%"}}}, "atoms_in_the_cell": {"O": 63, "Sn": 28, "Zn": 7}, "density_g_per_cm3": 6.56, "youngs_modulus_gpa": 141.061, "mean_coordination": 5.629, "mean_bond_length_angstrom": 2.06, "formation_energy_ev_per_atom": -1.742, "static_dielectric_constant": 14.975, "refractive_index": 2.138, "bulk_modulus_gpa": 131.023, "shear_modulus_gpa": 53.41, "electronic_dielectric_constant": 4.346, "hse06_gap_between_levels_at_gamma_ev": 2.225, "failures": [], "structure_from_the_learned_potential": {"cubic_cell_side_angstrom": 10.671, "positions_angstrom": {"O": [[2.107, 6.03, 0.425], [5.066, 8.722, 8.364], [7.521, 8.832, 6.319], [4.618, 5.447, 8.886], [8.687, 2.25, 5.557], [9.428, 5.038, 6.219], [6.652, 0.814, 10.553], [5.07, 7.599, 5.895], [2.007, 0.451, 8.16], [2.432, 0.782, 2.677], [4.043, 5.213, 6.055], [9.986, 0.681, 7.178], [7.129, 6.031, 5.649], [9.099, 4.724, 3.805], [4.629, 5.067, 0.875], [6.19, 3.736, 6.387], [8.564, 3.635, 8.378], [6.367, 0.454, 5.387], [2.695, 8.78, 1.337], [6.882, 3.617, 10.227], [3.06, 7.163, 3.344], [0.89, 2.99, 6.277], [5.276, 2.358, 8.57], [8.72, 7.389, 3.89], [5.1, 10.223, 1.605], [7.167, 6.163, 8.357], [4.013, 10.525, 9.767], [9.449, 6.919, 9.252], [4.199, 2.318, 0.871], [1.47, 0.162, 5.29], [0.407, 5.748, 2.784], [10.094, 4.82, 10.646], [7.915, 5.564, 1.131], [0.475, 8.256, 3.812], [10.058, 0.216, 2.18], [5.777, 7.09, 3.049], [0.563, 2.573, 3.763], [5.125, 7.899, 0.385], [10.289, 8.045, 1.358], [10.217, 7.676, 6.547], [2.976, 3.305, 9.239], [2.35, 8.386, 6.413], [9.576, 10.356, 4.805], [3.395, 2.413, 5.93], [7.137, 0.438, 7.867], [9.584, 2.666, 1.498], [4.419, 9.683, 4.036], [0.942, 5.27, 8.383], [0.429, 2.725, 9.026], [0.009, 9.379, 9.218], [6.314, 4.162, 3.719], [4.015, 0.048, 6.736], [1.385, 0.832, 0.215], [7.585, 8.778, 9.349], [9.084, 1.104, 9.933], [4.65, 1.76, 3.803], [1.415, 5.816, 5.36], [1.555, 3.47, 1.268], [3.27, 4.216, 3.727], [2.434, 7.774, 9.049], [7.262, 9.384, 3.529], [8.196, 9.54, 1.168], [7.339, 1.575, 2.671]], "Sn": [[3.475, 1.833, 7.84], [10.619, 1.486, 5.325], [10.23, 6.39, 4.804], [8.233, 5.215, 9.779], [0.714, 1.727, 1.956], [5.694, 5.743, 7.1], [6.056, 0.332, 3.411], [6.843, 7.733, 4.651], [3.142, 9.366, 8.077], [3.318, 0.462, 0.879], [10.393, 3.915, 7.536], [4.757, 3.556, 4.866], [7.372, 2.001, 9.005], [9.598, 4.645, 1.911], [8.37, 0.963, 1.154], [1.387, 7.365, 2.076], [8.163, 0.209, 6.192], [3.765, 6.729, 10.178], [1.314, 4.253, 10.115], [0.217, 0.706, 9.089], [3.156, 6.885, 5.333], [3.277, 0.582, 4.706], [9.341, 9.141, 2.987], [9.276, 8.61, 10.384], [7.823, 4.083, 5.17], [5.918, 9.62, 10.051], [4.842, 3.625, 10.096], [4.42, 8.4, 2.364]], "Zn": [[3.378, 3.751, 1.941], [8.346, 7.653, 7.655], [5.692, 9.648, 6.703], [0.581, 9.116, 5.655], [6.222, 5.377, 2.14], [1.629, 3.98, 4.687], [0.604, 7.213, 8.222]]}}, "structure_relaxed_by_dft": {"cubic_cell_side_angstrom": 10.663, "positions_angstrom": {"O": [[2.097, 6.029, 0.427], [5.056, 8.687, 8.355], [7.52, 8.826, 6.309], [4.615, 5.443, 8.885], [8.672, 2.249, 5.549], [9.424, 5.04, 6.215], [6.642, 0.812, 10.54], [5.062, 7.606, 5.884], [2.001, 0.444, 8.153], [2.431, 0.776, 2.675], [4.037, 5.217, 6.067], [9.974, 0.67, 7.173], [7.121, 6.031, 5.651], [9.076, 4.729, 3.801], [4.62, 5.07, 0.881], [6.186, 3.735, 6.402], [8.556, 3.628, 8.36], [6.365, 0.47, 5.381], [2.695, 8.764, 1.321], [6.884, 3.61, 10.228], [3.06, 7.16, 3.338], [0.888, 2.977, 6.27], [5.275, 2.354, 8.561], [8.715, 7.392, 3.888], [5.096, 10.22, 1.603], [7.159, 6.156, 8.362], [4.015, 10.523, 9.745], [9.449, 6.901, 9.248], [4.2, 2.315, 0.87], [1.464, 0.168, 5.281], [0.408, 5.737, 2.787], [10.086, 4.807, 10.64], [7.905, 5.568, 1.13], [0.482, 8.257, 3.798], [10.052, 0.211, 2.172], [5.779, 7.089, 3.043], [0.562, 2.569, 3.755], [5.125, 7.898, 0.385], [10.28, 8.027, 1.351], [10.206, 7.674, 6.538], [2.98, 3.304, 9.235], [2.35, 8.379, 6.408], [9.561, 10.347, 4.79], [3.387, 2.417, 5.94], [7.124, 0.427, 7.862], [9.567, 2.661, 1.498], [4.406, 9.676, 4.033], [0.952, 5.263, 8.376], [0.435, 2.72, 9.014], [0.014, 9.37, 9.22], [6.304, 4.155, 3.725], [4.014, 0.049, 6.731], [1.384, 0.833, 0.209], [7.584, 8.767, 9.33], [9.076, 1.106, 9.919], [4.645, 1.768, 3.806], [1.412, 5.817, 5.358], [1.554, 3.466, 1.274], [3.275, 4.23, 3.737], [2.434, 7.764, 9.041], [7.252, 9.382, 3.52], [8.189, 9.529, 1.164], [7.338, 1.578, 2.668]], "Sn": [[3.473, 1.824, 7.846], [10.601, 1.484, 5.314], [10.222, 6.389, 4.8], [8.233, 5.202, 9.773], [0.713, 1.721, 1.951], [5.686, 5.752, 7.102], [6.047, 0.34, 3.407], [6.838, 7.731, 4.645], [3.139, 9.354, 8.067], [3.319, 0.464, 0.872], [10.394, 3.914, 7.528], [4.751, 3.554, 4.879], [7.36, 1.999, 8.992], [9.587, 4.637, 1.913], [8.359, 0.962, 1.145], [1.386, 7.354, 2.07], [8.156, 0.205, 6.188], [3.761, 6.725, 10.179], [1.314, 4.243, 10.108], [0.215, 0.703, 9.078], [3.152, 6.879, 5.326], [3.274, 0.586, 4.705], [9.338, 9.137, 2.982], [9.268, 8.593, 10.373], [7.815, 4.085, 5.178], [5.917, 9.608, 10.029], [4.845, 3.624, 10.096], [4.42, 8.4, 2.364]], "Zn": [[3.38, 3.75, 1.954], [8.351, 7.637, 7.64], [5.689, 9.634, 6.693], [0.582, 9.116, 5.65], [6.214, 5.366, 2.145], [1.622, 3.979, 4.679], [0.612, 7.208, 8.207]]}}, "run_times": ["melt and quench on the learned potential PET-MAD-S 1.6, 6 runs (98 to 101 atoms): 2,398 to 4,044 s each on 16 vCPUs (AMD EPYC, Intel Xeon).", "r²SCAN response to a field in our DFT code, 4 runs (98 to 101 atoms): 26 to 33 s each on one H100."]}